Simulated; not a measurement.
{"reaction": "TeH(iPr) → Te + C3H8", "what": "Reductive elimination of H–iPr from hydrido(isopropyl)tellurium, in the gas", "ligands": {"iPr": "isopropyl"}, "about": "Each species is calculated as one uncharged molecule in vacuum, in its lowest form found, whatever its form in a real solid, liquid or vapour. Molecules are chosen to fill series, and some have never been made.", "series": ["Reductive elimination of H–iPr from MH(iPr), in the gas", "Reductive elimination of H–X from TeHX, in the gas"], "method": {"program": "The DFT code, in Gaussian basis sets, with all electrons and scalar relativity (X2C).", "structures": "Shapes, conformers and spins were searched with the learned potential OrbMol-v2. The lowest few of each spin were then relaxed in PBE0-D3(BJ), which also gave the harmonic vibrations. That used x2c-TZVPPall on C and H, and the energies' basis on other atoms.", "energies": "Single points on those structures, each with a search for lower electronic states, in x2c-TZVPPall (quadruple zeta from K on) with added diffuse functions, and with no counterpoise correction. Open shells are unrestricted, and so is a singlet where that lowers it. Each species has the spin that is lowest in ωB97M-V, which is the main method. ωB97M(2) is a double hybrid.", "CCSD(T)": "On restricted Hartree–Fock orbitals, in x2c-TZVPPall, plus MP2's change on going to x2c-QZVPPall with added diffuse functions. Hf to Hg instead have cc-pwCVTZ-PP and cc-pwCVQZ-PP, with core potentials. The valence is correlated, with any shells just under it, and the rest is frozen. It isn't extrapolated to a complete basis.", "thermal_terms": "An ideal gas at 1 bar, of rigid rotors with PBE0-D3(BJ)'s unscaled harmonic vibrations. The entropy of modes under about 100 cm⁻¹ is damped by Grimme's formula. Only one conformer counts, so entropies and free energies of floppy molecules are rough. All the methods share these terms, and the spin–orbit shift.", "charges_and_bond_orders": "Intrinsic charges and spin populations come from the DFT code's own form of intrinsic atomic orbitals, and bond orders are Wiberg–Mayer indices in similar orbitals.", "spin_orbit_coupling": "Only degenerate radicals' first-order lowering is counted, from their PBE0 orbitals, or for a free atom from the DFT code's built-in PBE atom."}, "check_against_measurements": "This reaction counts as unchecked, as the check had too few cases like it. On 16 measured enthalpies of reductive elimination (of H2, CH4, SiH4 or a halogen, mostly from groups 13 and 14), ωB97M-V is off by a mean of 11 kJ/mol (3.7%), and passes the marks that were set beforehand.", "check_of_the_search": "Of 139 random reactions that were searched again, with 2.5 times the effort and other random starts, 0 of 263 species and 2 of 32 saddles came out over 4 kJ/mol lower. The largest fall in a barrier was 41 kJ/mol (13%). The reaction enthalpies moved by a mean of 0.1 kJ/mol (0.04%). That leaves out 1 whose repeat hadn't ended.", "doubts": ["Te has a degenerate ground state, whose spin–orbit lowering (about 27 kJ/mol to first order) is treated only roughly, and may be missed in part or wholly. Every method shares that error."], "products_less_reactants": {"enthalpy_at_298_K_kJ_per_mol": {"ωB97M-V": 65.2, "PBE0-D3(BJ)": 78.7, "r²SCAN-D4": 73.5, "ωB97M(2)": 75.7, "CCSD(T)": 73.9}, "agreement": "The 5 values agree on its sign. They span 13 kJ/mol, or 21% of ωB97M-V's.", "its_parts_kJ_per_mol": {"ωB97M-V electronic energy": 81.7, "spin–orbit shift": -26.6, "PBE0-D3(BJ) zero-point energy": 8.9, "heating to 298 K": 1.2}, "PBE0-D3(BJ)_entropy_at_298_K_J_per_mol_K": 108, "ωB97M-V_Gibbs_energy_at_1_bar_kJ_per_mol": {"298 K": 33, "500 K": 12, "700 K": -9}, "D3(BJ)_dispersion's_part_of_PBE0's_value_kJ_per_mol": 10.8}, "barrier": {"path": "One step, in the reactant's spin, in which a hydrogen moves from the centre to the ligand, which leaves. No other mechanism was searched, and one may be faster. No saddle in the product's spin was searched, nor the crossing to it, so the real rate may be higher or lower by powers of ten.", "search": "It's the lowest found in 16 tries with the learned potential OrbMol-v2, refined in PBE0-D3(BJ). It was followed downhill to both sides in PBE0-D3(BJ) too.", "check_against_measurements": "This reaction counts as unchecked, as the check had too few cases like it. A check on 9 measured activation energies (of β-hydride elimination from alkyls of B, Al and Ga, and of the decay of SiH4, Si2H6 and GeH4) missed its marks, as only 5 gave a saddle in PBE0. With ωB97M-V added for such saddles, 9 of the same cases give one, and ωB97M-V is off by a mean of 10 kJ/mol (6.3%), and most on Si2H6, whose saddle lies under its products. Its changes between like molecules are 83% off, and too few are clear for a verdict.", "notes": ["The saddle is a singlet, and leads to products of that spin or to their complex. Reaching the triplet product needs a change of spin, and a saddle in that spin may lie lower."], "from_the_separate_reactants_to_the_saddle_without_tunnelling": {"enthalpy_at_298_K_kJ_per_mol": {"ωB97M-V": 156.5, "PBE0-D3(BJ)": 151.6, "r²SCAN-D4": 148.0, "ωB97M(2)": 156.0, "CCSD(T)": 155.5}, "agreement": "The 5 values agree on its sign. They span 9 kJ/mol, or 5% of ωB97M-V's.", "its_parts_kJ_per_mol": {"ωB97M-V electronic energy": 164.1, "spin–orbit shift": -3.0, "PBE0-D3(BJ) zero-point energy": -4.3, "heating to 298 K": -0.4}, "PBE0-D3(BJ)_entropy_at_298_K_J_per_mol_K": -5, "ωB97M-V_Gibbs_energy_at_1_bar_kJ_per_mol": {"298 K": 158, "500 K": 160, "700 K": 162}, "D3(BJ)_dispersion's_part_of_PBE0's_value_kJ_per_mol": 0.4}, "saddle_in_PBE0-D3(BJ)": {"imaginary_wavenumber_cm⁻¹": 994, "breaking": [{"bond": "Te–H", "length_Å": 1.704, "order": 0.65}, {"bond": "Te–C", "length_Å": 2.491, "order": 0.63}], "forming": [{"bond": "C–H", "length_Å": 1.46, "order": 0.32}], "moving_hydrogen's_intrinsic_charge_e": 0.11, "centre's_intrinsic_charge_e": -0.23, "atoms_Å": "Te 0.000 0.000 0.000; H 1.197 0.502 -1.104; C 1.458 -0.486 -3.023; C 1.779 -0.752 -1.574; C 3.174 -0.399 -1.126; H 0.427 -0.743 -3.255; H 2.119 -1.100 -3.644; H 1.622 0.560 -3.290; H 1.512 -1.762 -1.286; H 3.313 -0.596 -0.065; H 3.409 0.651 -1.317; H 3.887 -1.010 -1.691"}}, "rates": {"method": "Transition-state theory for this one path, with no tunnelling or recrossing. It's capped where the step or its reverse would outrun the collisions of hard spheres 5 Å across. No saddle in the product's spin was searched, nor the crossing to it, so the real rate may be higher or lower by powers of ten. It's the forward rate alone, in the high-pressure limit, so a small molecule at a reactor's pressure can be far slower, and a surface far faster. The rates aren't checked against measurements, and an error of 10 kJ/mol changes one 8-fold at 300 °C. The methods share their entropies, whose error can be tenfold too, and isn't in the spread.", "200 °C": {"log10_of_the_rate_per_s": {"ωB97M-V": -4.6, "PBE0-D3(BJ)": -4.1, "r²SCAN-D4": -3.7, "ωB97M(2)": -4.6, "CCSD(T)": -4.5}, "spread_across_methods_in_powers_of_ten": 0.9, "in_ωB97M-V": {"set_by": "the saddle", "ΔH_kJ_per_mol": 156, "log10_of_the_prefactor_of_exp(−ΔH/RT)_per_s": 12.6}}, "300 °C": {"log10_of_the_rate_per_s": {"ωB97M-V": -1.5, "PBE0-D3(BJ)": -1.1, "r²SCAN-D4": -0.8, "ωB97M(2)": -1.5, "CCSD(T)": -1.5}, "spread_across_methods_in_powers_of_ten": 0.8, "in_ωB97M-V": {"set_by": "the saddle", "ΔH_kJ_per_mol": 155, "log10_of_the_prefactor_of_exp(−ΔH/RT)_per_s": 12.6}}, "400 °C": {"log10_of_the_rate_per_s": {"ωB97M-V": 0.6, "PBE0-D3(BJ)": 1.0, "r²SCAN-D4": 1.3, "ωB97M(2)": 0.7, "CCSD(T)": 0.7}, "spread_across_methods_in_powers_of_ten": 0.7, "in_ωB97M-V": {"set_by": "the saddle", "ΔH_kJ_per_mol": 154, "log10_of_the_prefactor_of_exp(−ΔH/RT)_per_s": 12.6}}}, "species": [{"species": "TeH(iPr)", "name": "hydrido(isopropyl)tellurium", "formula": "C3H8Te", "spin": "singlet", "starts_relaxed": {"by the learned potential": 24, "by DFT, until clearly higher": 2}, "in_PBE0-D3(BJ)": {"bonds_to_the_centre": [{"ligand": "H", "count": 1, "distances_Å": {"Te–H": 1.659}, "bond_order": 0.99, "relaxed_force_constant_N_per_m": 271, "ligand's_intrinsic_charge_e": -0.03}, {"ligand": "iPr", "count": 1, "distances_Å": {"Te–C": 2.171}, "bond_order": 0.95, "relaxed_force_constant_N_per_m": 186, "ligand's_intrinsic_charge_e": -0.07}], "angles_degrees": {"C–Te–H": [94]}, "centre's_charge_e": {"intrinsic": 0.1, "Bader": 0.37}, "dipole_moment_D": 1.6, "highest_filled_level_eV": -6.04, "orbital_gap_eV": 5.3, "zero_point_energy_kJ_per_mol": 262.7, "entropy_at_298_K_J_per_mol_K": 343, "strongest_harmonic_infrared_bands_[cm⁻¹,km/mol]": [[1176, 33], [1226, 39], [2146, 50], [3027, 34], [3036, 30]], "atoms_Å": "Te 0.000 0.000 0.000; H -1.234 -0.753 -0.814; C 1.056 -0.027 -2.882; C 1.486 -0.486 -1.506; C 2.798 0.136 -1.069; H 0.923 1.056 -2.910; H 0.118 -0.489 -3.193; H 1.823 -0.294 -3.618; H 1.566 -1.573 -1.476; H 3.116 -0.218 -0.087; H 2.726 1.226 -1.033; H 3.585 -0.118 -1.787"}}, {"species": "Te", "name": "tellurium atom", "formula": "Te", "spin": "triplet", "⟨S²⟩_in_ωB97M-V": 2.003, "spins_tried": ["singlet", "triplet"], "electronic_energies_of_other_low_spins_over_this_one_kJ_per_mol": {"broken-symmetry singlet (a mixture of spins, with ⟨S²⟩ = 1.01 in ωB97M-V)": {"ωB97M-V": 29.7, "PBE0-D3(BJ)": 32.4, "r²SCAN-D4": 31.2, "ωB97M(2)": 35.5}}, "in_PBE0-D3(BJ)": {"centre's_intrinsic_spin_population": 2.0, "dipole_moment_D": 0.0, "highest_filled_level_eV": -6.29, "orbital_gap_eV": 2.26, "zero_point_energy_kJ_per_mol": 0.0, "entropy_at_298_K_J_per_mol_K": 183, "atoms_Å": "Te 0.000 0.000 0.000"}}, {"species": "C3H8", "name": "propane", "formula": "C3H8", "smiles": "CCC", "spin": "singlet"}], "run_times": ["search over shapes, conformers and spins, with the learned potential OrbMol-v2, 2 runs (11 to 12 atoms): 17 to 35 s each on 4 vCPUs (AMD EPYC).", "PBE0-D3(BJ) relaxations and vibrations, in the DFT code, 3 runs (1 to 12 atoms): 12 to 150 s each on 4 vCPUs (AMD EPYC).", "single points in four functionals, with PBE0's charges and bond orders, in the DFT code, 5 runs (1 to 12 atoms): 12 to 168 s each on 4 vCPUs (AMD EPYC).", "PBE0 single points without and with spin–orbit coupling, in the DFT code, 4 runs (1 to 12 atoms): 6 to 17 s each on 4 vCPUs (AMD EPYC).", "CCSD(T) in a triple-zeta basis, and MP2 in a quadruple-zeta one, in the DFT code, 2 runs (12 atoms): 37 to 39 s each on 16 vCPUs (AMD EPYC).", "CCSD(T) in a triple-zeta basis, and MP2 in a quadruple-zeta one, in the DFT code (1 atoms): 10 s on 4 vCPUs (AMD EPYC).", "CCSD(T) in a triple-zeta basis, and MP2 in a quadruple-zeta one, in the DFT code (11 atoms): 12 s on 8 vCPUs (AMD EPYC).", "search for the saddle point, with the learned potential OrbMol-v2 (12 atoms): 140 s on 4 vCPUs (AMD EPYC).", "PBE0-D3(BJ) saddle search and vibrations, in the DFT code (12 atoms): 193 s on 4 vCPUs (AMD EPYC)."]}